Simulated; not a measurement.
{"formula": "Na4CaU3N8", "space_group": "R-3m", "property": "refractive index and optical absorption", "method": {"name": "r²SCAN with spin–orbit coupling, by independent particles, with the shift that would give HSE06's gap without the coupling, and without excitons, local fields or phonons", "program": "dft", "known_error": "In our tests it missed 15 measured gaps of compounds of Tl, Pb or Bi by 0.4 eV on average, mostly too low, and eight refractive indices were 4% too high."}, "notes": ["Each transition is smeared by 0.1 eV, which limits how well an onset is placed.", "The remaining notes are on the crystal's structure and ground state.", "In our tests against measurement, r²SCAN bound U₂N₃ too strongly, by 0.12 to 0.15 eV per atom, though it had UN's formation energy right.", "The gap in r²SCAN is typically 20 to 30% too narrow, by our tests.", "With spin–orbit coupling a gap in r²SCAN is usually too narrow, so it needn't be nearer the real one than the gap without."], "caution": "Some of these results are doubtful; see the notes after them.", "values": {"refractive_index_at_long_wavelengths": 2.53, "electronic_permittivity": 6.4, "refractive_index_at_589_nm": 2.79, "refractive_index_at_589_nm_by_polarisation": {"across c": 3.0, "along c": 2.31}, "birefringence_at_long_wavelengths": 0.506, "birefringence_at_589_nm": 0.683, "abbe_number": null, "onset_of_direct_absorption_at_1_per_μm_eV": 2.31, "onset_above_band_gap_eV": 0.06, "onset_of_direct_absorption_at_10_per_μm_eV": 3.05, "direct_absorption_at_589_nm_per_μm": 0, "efficiency_of_an_ideal_solar_cell_0.5_μm_thick_by_direct_absorption_percent": 16.1}, "structure": {"cell": {"a": 6.961, "c": 16.728}, "sites": [["Na", "3a", 0, 0, 0], ["Na", "9e", 0.5, 0, 0], ["Ca", "3b", 0, 0, 0.5], ["U", "9d", 0.5, 0, 0.5], ["N", "6c", 0, 0, 0.2312], ["N", "18h", 0.1491, 0.8509, 0.106]], "relaxed_in": "r²SCAN", "starting_structure": "a calculated one from the Alexandria database"}, "ground_state": {"method": "r²SCAN", "program": "dft", "energy_above_hull_meV_per_atom": 0, "magnetic_order": "none"}, "notes_on_the_results": {"notes": ["Every transition is moved up by 1.09 eV, which without the coupling would make the least direct gap 2.56 eV, as in HSE06. The coupling narrows r²SCAN's least direct gap by 0.32 eV, to 1.15 eV, which the shift makes 2.24 eV. The band gap is taken as 2.24 eV too, since the change in r²SCAN's would leave the one in HSE06 at 2.31 eV, above that direct gap. The calculated cell is nearly 4 copies of a smaller one, whose bands it folds together, so the least direct gap here may be an indirect gap of that smaller cell.", "Some polarisation reaches 1 per μm at 2.29 eV, and at 2.43 eV all of them do, a spread of 0.14 eV. By axis, it is first reached at 2.29 eV across c and 2.43 eV along c.", "Up to 9 eV, the mean ε₂, smoothed by 0.1 eV, has peaks of 6.7 at 4.6 eV, 6.4 at 5.9 eV and 5.7 at 7.2 eV.", "The mean index rises by 0.2300 from 656 to 486 nm, for an Abbe number of 7.8, which doesn't count, since the crystal absorbs at or near those wavelengths.", "Sunlight (AM1.5G) offers 9.9 mA/cm² above the band gap of 2.24 eV, of which a film 500 nm thick on a mirror, with no reflection at its front, absorbs 9.0. With only the radiative loss of a perfect absorber with that gap, a film's efficiency would be 16.1%.", "Without the coupling, by the same functional and shift, absorption would reach 1 per μm at 2.78 eV, which is 0.29 eV above its band gap of 2.49 eV; the spread between polarisations would be 0.12 eV; the index at 589 nm would be 2.74; a film's efficiency would be 8.1%.", "With an empty 5f shell, the real absorption can begin far under HSE06's gap. UO₃'s begins about 1 eV under it (Wei et al., Chem. Sci. 16, 6744, 2025), and uranyl salts absorb from 2.5 eV (Skrodzki et al., Sci. Rep. 8, 11629, 2018), though our HSE06 gives UO₂F₂ a gap of 5.0 eV. r²SCAN misplaces the f levels of uranium, so the transitions from or to them are unreliable."]}, "run_times": {"this_property": ["r²SCAN single point (16 atoms, 50 k-points): 9 s on 4 vCPUs (AMD EPYC).", "HSE06 single point with band energies (16 atoms, 4×4×4 k-mesh, bands at 2 k-points): 99 s on 16 vCPUs (Intel Xeon).", "r²SCAN+SOC single point with band energies (16 atoms, 50 k-points, with a search for the band edges over many further k-points): 15 s on 16 vCPUs (Intel Xeon).", "r²SCAN+SOC single point with independent-particle optics (16 atoms, 4×4×4 k-mesh, 16×16×16 k-mesh for the optics, 182 empty bands): 52 min on 32 vCPUs (Intel Xeon).", "r²SCAN single point with independent-particle optics (16 atoms, 4×4×4 k-mesh, 16×16×16 k-mesh for the optics, 155 bands): 52 s on 16 vCPUs (AMD EPYC).", "r²SCAN single point with independent-particle optics (16 atoms, 4×4×4 k-mesh, 155 bands, k·p interpolation between the k-points): 61 s on 4 vCPUs (AMD EPYC).", "Together these used 28 vCPU-hours."]}}